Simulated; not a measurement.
{"formula": "La2O(CN2)2", "space_group": "C2/c", "property": "lattice thermal conductivity", "of": {"temperature_K": 300}, "method": {"name": "the phonons' Boltzmann equation with three-phonon, four-phonon and isotope scattering, and wave-like tunnelling between branches, on forces from r²SCAN", "program": "The DFT code, phono3py 4.13 and FourPhonon 1.3, with our own scripts for the force constants", "known_error": "In our test of r²SCAN near 300 K on 44 crystals that are bonded in three dimensions, it lay typically 13% above single crystals' measured values and 50% above polycrystals', and one in ten was off by a factor of 2."}, "notes": ["The conductivity is a mean over directions, for the perfect lattice as it is at 0 K, whether or not that survives to this temperature.", "The force constants were fitted to the forces in 78 randomly displaced supercells, with Born charges found by perturbation theory with r²SCAN.", "The strongest bonds set the cubic forces' share, which says little of a loosely held atom.", "The carriers' medians are weighted by the heat that each mode carries, and that of the free path needn't be the product of the other two. These medians follow whichever modes still carry the heat, so more scattering can raise them.", "Branches are counted from the lowest at each wavevector.", "The phonons' mesh has 378 wavevectors, and a listed mode's share of the heat is that of all its equivalent wavevectors together. The modes nearest Γ also stand for the longer waves that the mesh misses, so their shares, and those of the lowest frequencies, depend on the mesh.", "Tunnelling between branches is in the conductivity, and is left out of the shares of the heat and of the medians.", "The grains' walls are taken to scatter every phonon. The values by axis within one grain have the bulk crystal's tunnelling.", "Wavevectors q are in the reciprocal axes of the conventional cell.", "The remaining notes are on the crystal's structure and ground state.", "The gap in r²SCAN is typically 20 to 30% too narrow, by our tests."], "values": {"conductivity_W_per_m_K": 3.5, "conductivity_by_axis_W_per_m_K": {"a": 3.4, "b": 3.4, "c": 3.7}, "isotopically_pure_conductivity_W_per_m_K": 3.5, "conductivity_in_100_nm_grains_W_per_m_K": 2.5, "conductivity_by_axis_within_one_100_nm_grain_W_per_m_K": {"a": 2.4, "b": 2.5, "c": 2.6}, "frequency_below_which_heat_is_carried_in_100_nm_grains_cm-1": {"50%": 61, "90%": 170}, "percent_of_heat_by_the_lowest_three_branches_in_100_nm_grains": 74, "lattice_thermal_diffusivity_mm2_per_s": 1.7, "isochoric_heat_capacity_MJ_per_m3_K": 2.1, "heat_carriers": {"median_free_path_nm": 31, "median_speed_km_per_s": 2.6, "median_lifetime_ps": 11, "percent_of_heat_capacity_that_carries_half_the_heat": 0.69}, "frequency_below_which_heat_is_carried_cm-1": {"50%": 53, "90%": 127}, "percent_of_heat_by_frequency_cm-1": {"0 to 25": 10, "25 to 50": 34, "50 to 75": 31, "75 to 100": 10, "100 to 125": 5, "125 to 150": 3, "150 to 175": 1, "175 to 200": 1, "200 to 225": 1, "over 225": 4}, "percent_of_heat_by_branch": {"1": 27, "2": 27, "3": 28, "4": 2, "5": 2, "6": 1, "7 to 54": 14}, "modes_that_carry_the_most_heat": [{"branch": 3, "at": "q = (0, 0, 1/9)", "equivalent_wavevectors": 2, "frequency_cm-1": 33, "speed_km_per_s": 5.2, "lifetime_ps": 48, "percent_of_heat": 5.0}, {"branch": 3, "at": "q = (0, 1/7, 0)", "equivalent_wavevectors": 2, "frequency_cm-1": 43, "speed_km_per_s": 5.5, "lifetime_ps": 20, "percent_of_heat": 3.1}, {"branch": 3, "at": "q = (1/3, 0, 0)", "equivalent_wavevectors": 2, "frequency_cm-1": 51, "speed_km_per_s": 5.7, "lifetime_ps": 17, "percent_of_heat": 3.0}, {"branch": 3, "at": "q = (0, 1/7, 1/9)", "equivalent_wavevectors": 4, "frequency_cm-1": 54, "speed_km_per_s": 5.2, "lifetime_ps": 13, "percent_of_heat": 2.9}, {"branch": 2, "at": "q = (0, 1/7, 1/9)", "equivalent_wavevectors": 4, "frequency_cm-1": 27, "speed_km_per_s": 2.8, "lifetime_ps": 34, "percent_of_heat": 2.2}, {"branch": 3, "at": "q = (1/3, 1/7, −1/9)", "equivalent_wavevectors": 4, "frequency_cm-1": 60, "speed_km_per_s": 4.7, "lifetime_ps": 11, "percent_of_heat": 2.1}, {"branch": 3, "at": "q = (1/3, 1/7, 0)", "equivalent_wavevectors": 4, "frequency_cm-1": 61, "speed_km_per_s": 4.9, "lifetime_ps": 9.4, "percent_of_heat": 2.0}, {"branch": 2, "at": "q = (0, 0, 1/9)", "equivalent_wavevectors": 2, "frequency_cm-1": 18, "speed_km_per_s": 3.0, "lifetime_ps": 51, "percent_of_heat": 1.8}], "heat_capacity_weighted_anharmonic_linewidth_percent_of_frequency": 2.5, "cubic_forces_at_classical_thermal_displacements_percent_of_harmonic": 15, "four_phonon_percent_of_heat_carrying_phonons_scattering": 9, "tunnelling_percent_of_conductivity": 8}, "structure": {"cell": {"a": 13.54, "b": 6.262, "c": 6.108, "beta": 104.76}, "sites": [["La", "8f", 0.1006, 0.2146, 0.0754], ["C", "8f", 0.1526, 0.2736, 0.6116], ["O", "4e", 0, 0.9741, 0.25], ["N", "8f", 0.0922, 0.3823, 0.4705], ["N", "8f", 0.2084, 0.1582, 0.7523]], "relaxed_in": "r²SCAN", "starting_structure": "a measured one from the Crystallography Open Database"}, "ground_state": {"method": "r²SCAN", "program": "dft", "energy_above_hull_meV_per_atom": 0, "magnetic_order": "none"}, "notes_on_the_results": {"notes": ["The conductivity would be 9% higher without four-phonon scattering, and unchanged in the relaxation-time approximation.", "Our own correction for the longest sound waves, which phono3py's mesh samples poorly, gives 15% of the conductivity.", "Tunnelling isn't calculated again for the mean values without four-phonon scattering, with one isotope of each element and in grains, but is held at 0.29 W/(m K).", "By the fitted force constants, the lowest optical mode at Γ is 92 cm⁻¹, with 95% of its kinetic energy on La; and the lowest mode of the waves that double the cell, at the zone-boundary point q = (1, 0, 0), is 50 cm⁻¹, moving the atoms mostly along b, with 84% of its kinetic energy on La.", "A separate calculation of its harmonic spectrum, by frozen waves, found no imaginary mode at its own wavevectors."]}, "run_times": {"this_property": ["Drawing of randomly displaced supercells: 2 s on 4 vCPUs (Intel Xeon).", "r²SCAN single point, 64 runs: from 9 s (72 atoms, 4 k-points) to 22 s (90 atoms, 2×2×2 k-mesh) on 16 vCPUs (AMD EPYC), summing to 14 min.", "r²SCAN single point, 18 runs: from 18 s (54 atoms, 4 k-points) to 29 s (90 atoms, 2 k-points) on 4 vCPUs (AMD EPYC), summing to 6.5 min.", "r²SCAN DFPT permittivity and Born charges with their ground state (18 atoms, 48 k-points, further k-points of its own for the field's response): 14 s on 16 vCPUs (AMD EPYC).", "phono3py and FourPhonon, phonon Boltzmann transport with three-phonon scattering and randomly sampled four-phonon processes, after a fit of force constants to given forces (18 atoms, 378 three-phonon q-points): 4.5 min on 16 vCPUs (Intel Xeon).", "Together these used 5.4 vCPU-hours."]}}